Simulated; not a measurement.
{"formula": "Ba2Co(BO3)2", "space_group": "C2/m", "property": "lattice thermal conductivity", "of": {"temperature_K": 600}, "method": {"name": "the phonons' Boltzmann equation with three-phonon, four-phonon and isotope scattering but none by spins, and wave-like tunnelling between branches, on forces from r²SCAN+U", "program": "The DFT code, phono3py 4.13 and FourPhonon 1.3, with our own scripts for the force constants", "known_error": "In our test of r²SCAN near 300 K on 7 crystals with such strongly damped phonons, it was typically a factor of 1.4 from the measured value, and mostly too low. None of those was a metal or a magnet, or held hydrogen."}, "notes": ["The crystal is taken as perfectly ordered, and any mixing of its elements on one kind of site, as in a solid solution, would usually lower the conductivity, and greatly if their masses differ widely.", "The conductivity is a mean over directions, for the perfect lattice as it is at 0 K, whether or not that survives to this temperature.", "The force constants were fitted to the forces in 64 randomly displaced supercells, with Born charges found by perturbation theory with PBEsol+U, on the crystal as relaxed in that, with a U of 3.32 eV on Co.", "The strongest bonds set the cubic forces' share, which says little of a loosely held atom.", "The carriers' medians are weighted by the heat that each mode carries, and that of the free path needn't be the product of the other two. These medians follow whichever modes still carry the heat, so more scattering can raise them.", "Branches are counted from the lowest at each wavevector.", "The phonons' mesh has 810 wavevectors, and a listed mode's share of the heat is that of all its equivalent wavevectors together. The modes nearest Γ also stand for the longer waves that the mesh misses, so their shares, and those of the lowest frequencies, depend on the mesh. The four-phonon rates are sampled at random, so the lifetime and share of a mode that is scattered mostly that way can be far off.", "Tunnelling between branches is in the conductivity, and is left out of the shares of the heat and of the medians.", "An element's sites are numbered in the order in which the structure lists them.", "The heat capacity and the diffusivity too are the vibrations' alone.", "Wavevectors q are in the reciprocal axes of the conventional cell.", "The remaining notes are on the crystal's structure and ground state.", "In our tests on oxides, the gap in r²SCAN with a U missed measured ones by 0.5 eV on average, and was about as often too wide as too narrow.", "r²SCAN+U can choose the wrong magnetic order, or give one to a crystal that really has none."], "caution": "Some of these results are doubtful; see the notes after them.", "values": {"conductivity_W_per_m_K": 1.4, "conductivity_by_axis_W_per_m_K": {"a": 1.5, "b": 1.6, "c": 1.1}, "principal_conductivities_W_per_m_K": [0.98, 1.5, 1.6], "isotopically_pure_conductivity_W_per_m_K": 1.4, "conductivity_in_100_nm_grains_W_per_m_K": 1.3, "conductivity_by_axis_within_one_100_nm_grain_W_per_m_K": {"a": 1.4, "b": 1.5, "c": 1.0}, "frequency_below_which_heat_is_carried_in_100_nm_grains_cm-1": {"50%": 68, "90%": 273}, "percent_of_heat_by_the_lowest_three_branches_in_100_nm_grains": 56, "lattice_thermal_diffusivity_mm2_per_s": 0.47, "isochoric_heat_capacity_MJ_per_m3_K": 2.89, "heat_carriers": {"median_free_path_nm": 3.0, "median_speed_km_per_s": 2.3, "median_lifetime_ps": 1.3, "percent_of_heat_capacity_that_carries_half_the_heat": 1.8}, "frequency_below_which_heat_is_carried_cm-1": {"50%": 63, "90%": 266}, "percent_of_heat_by_frequency_cm-1": {"0 to 100": 65, "100 to 200": 18, "200 to 300": 9, "300 to 400": 2, "400 to 500": 0, "500 to 600": 2, "over 600": 3}, "percent_of_heat_by_branch": {"1": 24, "2": 20, "3": 16, "4": 4, "5": 6, "6": 6, "7 to 33": 24}, "modes_that_carry_the_most_heat": [{"branch": 3, "at": "q = (0, 1/9, 1/9)", "equivalent_wavevectors": 4, "frequency_cm-1": 49, "speed_km_per_s": 5.3, "lifetime_ps": 3.5, "percent_of_heat": 2.5}, {"branch": 1, "at": "q = (1/5, 0, 0)", "equivalent_wavevectors": 2, "frequency_cm-1": 21, "speed_km_per_s": 2.9, "lifetime_ps": 15, "percent_of_heat": 1.9}, {"branch": 3, "at": "q = (0, 0, 1/9)", "equivalent_wavevectors": 2, "frequency_cm-1": 29, "speed_km_per_s": 4.1, "lifetime_ps": 8.3, "percent_of_heat": 1.9}, {"branch": 2, "at": "q = (0, 0, 1/9)", "equivalent_wavevectors": 2, "frequency_cm-1": 14, "speed_km_per_s": 2.2, "lifetime_ps": 26, "percent_of_heat": 1.7}, {"branch": 1, "at": "q = (1/5, 1/9, −1/9)", "equivalent_wavevectors": 4, "frequency_cm-1": 23, "speed_km_per_s": 2.8, "lifetime_ps": 8.4, "percent_of_heat": 1.7}, {"branch": 3, "at": "q = (0, 1/9, 0)", "equivalent_wavevectors": 2, "frequency_cm-1": 45, "speed_km_per_s": 5.6, "lifetime_ps": 3.3, "percent_of_heat": 1.6}, {"branch": 2, "at": "q = (0, 1/9, 1/9)", "equivalent_wavevectors": 4, "frequency_cm-1": 27, "speed_km_per_s": 3.5, "lifetime_ps": 4.8, "percent_of_heat": 1.5}, {"branch": 1, "at": "q = (0, 0, 1/9)", "equivalent_wavevectors": 2, "frequency_cm-1": 10, "speed_km_per_s": 2.1, "lifetime_ps": 20, "percent_of_heat": 1.3}], "heat_capacity_weighted_anharmonic_linewidth_percent_of_frequency": 7.1, "cubic_forces_at_classical_thermal_displacements_percent_of_harmonic": 20, "four_phonon_percent_of_heat_carrying_phonons_scattering": 31, "tunnelling_percent_of_conductivity": 33}, "structure": {"cell": {"a": 9.435, "b": 5.296, "c": 6.264, "beta": 117.88}, "sites": [["Ba", "4i", 0.2165, 0, 0.6753], ["Co", "2a", 0, 0, 0], ["B", "4i", 0.4236, 0, 0.23], ["O", "4i", 0.269, 0, 0.1992], ["O", "8j", 0.0024, 0.2739, 0.2449]], "relaxed_in": "r²SCAN+U (U = 2.3 eV on Co)", "starting_structure": "a calculated one from the Open Quantum Materials Database"}, "ground_state": {"method": "r²SCAN+U", "program": "dft", "energy_above_hull_meV_per_atom": 0, "magnetic_order": "antiferromagnetic"}, "notes_on_the_results": {"notes": ["Those differ slightly, which adds to the error of any difference between the runs, and can by itself fail a check.", "The direction of the lowest principal value lies 3° from the normal to a and b.", "The forces are those of the antiferromagnetic state that was calculated, at 0 K. Its spins or orbitals then have less symmetry than the crystal, so the fit averages the force constants over their domains, and misses the harmonic forces by 1.0%. Heat that the spins carry is left out, and so is their scattering of phonons. That scattering would lower the lattice's part, above all where the spins are disordered. In our test at 300 K, MnF₂, MnO and MnTe, and NiO and Fe₂O₃ with a U, came out at 0.7 to 1.4 times their measured conductivities, but Cr₂O₃ at 3.4 times.", "The conductivity would be 35% higher without four-phonon scattering, and 1% lower in the relaxation-time approximation.", "Our own correction for the longest sound waves, which phono3py's mesh samples poorly, gives 7% of the conductivity.", "The grains' walls are taken to scatter every phonon. The conductivity in grains includes 0.44 W/(m K) of tunnelling, which was calculated again with the walls' scattering added to the modes' widths. The values by axis within one grain include tunnelling.", "Tunnelling isn't calculated again for the mean values without four-phonon scattering and with one isotope of each element, but is held at 0.44 W/(m K).", "By the fitted force constants, the lowest optical mode at Γ is 66 cm⁻¹, with 59% of its kinetic energy on Ba and 37% on O (23% on O1 and 14% on O2); and the lowest mode of the waves that double the cell, at q = (0, 0, 1/2), is 46 cm⁻¹, moving the atoms mostly along b, with 72% of its kinetic energy on Ba and 23% on O (17% on O2). A mode can be low because its atoms are heavy, so these shares needn't show which atom is held most loosely.", "At 600 K its phonons are strongly damped. Heat then also shifts their frequencies, which is left out, and can change the value by a third or more.", "A separate calculation of its harmonic spectrum, by frozen waves, found no imaginary mode at its own wavevectors."]}, "run_times": {"this_property": ["Drawing of randomly displaced supercells: 2 s on 4 vCPUs (AMD EPYC).", "r²SCAN+U single point, 59 runs (spin-polarised): from 15 s (66 atoms, 4 k-points) to 8.7 min (88 atoms, 4 k-points) on 16 vCPUs, summing to 2.1 h.", "r²SCAN+U single point, 8 runs (spin-polarised): from 4.1 min (66 atoms, 4 k-points) to 29 min (88 atoms, 4 k-points) on 16 vCPUs, summing to 2.3 h.", "r²SCAN+U single point (110 atoms, 4 k-points, spin-polarised): 6.3 min on 32 vCPUs (Intel Xeon).", "PBEsol+U single point, 4 runs (22 atoms, spin-polarised): from 17 s (18 k-points, light settings) to 33 s (36 k-points) on 4 vCPUs (Intel Xeon), summing to 99 s.", "PBEsol+U single point (22 atoms, 144 k-points, spin-polarised): 23 s on 16 vCPUs (Intel Xeon).", "PBEsol+U search for the lowest filling of the orbitals, 2 runs (22 atoms, 12 k-points, spin-polarised, light settings): 28 s to 3.2 min each on 4 vCPUs (Intel Xeon).", "PBEsol+U relaxation (22 atoms, 36 k-points, spin-polarised, 8 steps): 26 s on 16 vCPUs (Intel Xeon).", "PBEsol+U single point with band energies, 2 runs (22 atoms, 144 k-points, spin-polarised): 24 s (bands at 146 k-points) and 26 s (bands at 14 k-points) on 16 vCPUs.", "PBEsol+U DFPT permittivity and Born charges with their ground state (22 atoms, 60 k-points, further k-points of its own for the field's response, spin-polarised): 62 s on 16 vCPUs (AMD EPYC).", "phono3py and FourPhonon, phonon Boltzmann transport with three-phonon scattering and randomly sampled four-phonon processes, after a fit of force constants to given forces (11 atoms, 810 three-phonon q-points): 8.3 min on 16 vCPUs (AMD EPYC).", "Together these used 77 vCPU-hours."]}}